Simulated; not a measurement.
{"formula": "BaSr7MnTi7O24", "space_group": "R3m", "property": "Bader charges", "method": {"name": "r²SCAN+U (U = 1.7 eV on Mn and 1.4 eV on Ti), with Bader's analysis of the density", "program": "our DFT code", "known_error": "In our tests on over 100 crystals, our DFT code's and VASP's mean charges of an element differed by 0.01 e in the median, and by about 0.3 e at most, in perchlorates, where our DFT code's match a calculation with all the electrons."}, "notes": ["Sites are numbered by element in the order of the structure's list, and are given only where an element's atoms differ by 0.05 e or more.", "A Bader charge is not an oxidation state: in a salt it's usually smaller, and in an alloy it also counts how the atoms share the space.", "Our own script averages the atoms' charges, and gives any maximum of the density on a bond between two like atoms of a non-metal or metalloid to those atoms.", "The remaining notes are on the crystal's structure and ground state.", "In our tests on oxides, the gap in r²SCAN with a U missed measured ones by 0.5 eV on average, and was about as often too wide as too narrow.", "r²SCAN+U can choose the wrong magnetic order, or give one to a crystal that really has none."], "structure": {"cell": {"a": 11.054, "c": 13.536}, "sites": [["Ba", "3a", 0, 0, -0.0001], ["Sr", "3a", 0, 0, 0.4972], ["Sr", "9b", 0.1657, 0.8343, 0.3312], ["Sr", "9b", 0.168, 0.832, 0.8323], ["Mn", "3a", 0, 0, 0.2493], ["Ti", "3a", 0, 0, 0.7475], ["Ti", "9b", 0.1659, 0.8341, 0.5815], ["Ti", "9b", 0.168, 0.832, 0.0818], ["O", "9b", 0.0831, 0.9169, 0.6643], ["O", "9b", 0.083, 0.917, 0.1693], ["O", "9b", 0.2488, 0.7512, 0.4966], ["O", "9b", 0.2517, 0.7483, 0.9982], ["O", "18c", 0.0004, 0.2534, 0.9988], ["O", "18c", 0.0847, 0.4176, 0.1651]], "relaxed_in": "r²SCAN+U (U = 1.7 eV on Mn and 1.4 eV on Ti)", "starting_structure": "a calculated one from the Materials Project"}, "values": {"mean_charges_e": {"Ba": 1.56, "Sr": 1.63, "Mn": 2.02, "Ti": 2.38, "O": -1.32}, "charges_of_unlike_sites_e": {"O1": -1.33, "O2": -1.28, "O3": -1.33, "O4": -1.28, "O5": -1.34, "O6": -1.33}, "mean_basin_volumes_Å3": {"Ba": 19.8, "Sr": 15.4, "Mn": 6.7, "Ti": 6.6, "O": 12.4}}, "ground_state": {"method": "r²SCAN+U", "program": "our DFT code", "energy_above_hull_meV_per_atom": 9, "magnetic_order": "antiferromagnetic"}, "run_times": {"this_property": ["Our DFT code, r²SCAN+U single point with Bader charges (80 atoms, 50 k-points, spin-polarised): 4.6 min on 16 vCPUs (AMD EPYC)."]}}